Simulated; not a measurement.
{"material": "amorphous Al₅₉Y₂₈Hf₁₃ oxide", "family": "amorphous high-κ oxides", "design": {"base": "Al", "second": "Hf", "second_percent": 13, "third": "Y", "third_percent": 28, "fourth": null, "fourth_percent": 0, "nitrogen": 0}, "nominal_atomic_percent": {"Al": 23.0, "Hf": 5.07, "O": 61.01, "Y": 10.92}, "method": "One cell of this glass, which learned potentials quenched from the melt and DFT then relaxed. One cell's values scatter about the glass's. Springs kept the hot anions from pairing. So fast a quench leaves more disorder than a real glass has, and the composition may really crystallise or unmix. VASP then calculated the cells in r²SCAN+rVV10 at one k-point, without spin. A cell counts as relaxed if no force is over 0.15 eV/Å. A learned potential proposes how the ions follow a strain or a field, and directions in which it slides are pinned. That can leave one cell's modulus a fifth too high. The moduli are Voigt's averages, an upper bound. Neighbours are counted within 1.32 times the cation's usual distance to its three nearest anions, and their means are over the cations. The mean bond length averages each kind of bond's median. The formation energy is from the elements' crystals and molecules, whose runs had their own cutoff and k-meshes, with no correction. The electrons' responses are plain r²SCAN's. The spectrum is of independent electrons on a finer mesh, with the empty bands raised by HSE06's shift. Tauc's line is fitted where α is 30,000 to 200,000 per cm, and no gap is given where it ends well below the cells' lowest transitions. The index is at 633 nm, from ε∞ in a finite field, with that spectrum's dispersion.", "check_against_measurements": {"summary": "Against measurements on dense films and bulk glasses of oxides and oxynitrides, this method's mean error, and its root-mean-square error in a change, were: density 1% low and 5% (45 cases); Young's modulus 18% low and 21% (29 cases); index 1% high and 3% (34 cases); dielectric constant κ 3% low and 37% (76 cases); Tauc gap 13% low and 23% (31 cases, and 1 with no value). Over amorphous materials of all sorts, they were 1% high and 2% for 50 bond lengths, and 1% high and 13% for 53 coordination numbers. No formation energy or thermal conductivity was compared.", "properties": {"density": {"bar": "met", "least_change_taken_as_resolved": "12%"}, "Young's modulus": {"bar": "missed, with an error in a change of 21% (23% among films), against a bar of 11% and 64% for predicting no change", "least_change_taken_as_resolved": "26%"}, "refractive index": {"bar": "missed, with an error in a change of 4.1% among films, against a bar of 3.5% and 19% for predicting no change", "least_change_taken_as_resolved": "7%"}, "dielectric constant κ": {"bar": "missed, with an error in a change of 37% (45% among films), against a bar of 15% and 90% for predicting no change", "least_change_taken_as_resolved": "57%"}, "Tauc gap": {"bar": "missed, with an error in a change of 23%, against a bar of 9% and 39% for predicting no change", "least_change_taken_as_resolved": "26%"}, "mean bond length": {"bar": "missed, with an error in a change of 2.7% among films, against a bar of 2% and 22% for predicting no change", "least_change_taken_as_resolved": "4%"}, "mean coordination number": {"bar": "missed, with an error in a change of 13% (15% among films), against a bar of 10% and 69% for predicting no change", "least_change_taken_as_resolved": "17%"}}}, "atoms_in_the_cell": {"Al": 23, "Hf": 5, "O": 61, "Y": 11}, "density_g_per_cm3": 4.743, "youngs_modulus_gpa": 116.95, "mean_coordination": 5.462, "mean_bond_length_angstrom": 2.035, "formation_energy_ev_per_atom": -3.508, "static_dielectric_constant": 13.161, "refractive_index": 1.823, "tauc_gap_ev": 5.935, "bulk_modulus_gpa": 99.069, "shear_modulus_gpa": 44.869, "electronic_dielectric_constant": 3.255, "hse06_gap_between_levels_at_gamma_ev": 5.563, "failures": [], "structure_from_the_learned_potential": {"cubic_cell_side_angstrom": 10.668, "positions_angstrom": {"Al": [[4.7, 0.699, 7.651], [1.302, 0.991, 9.947], [1.579, 8.731, 6.302], [4.663, 8.673, 6.777], [2.975, 9.14, 9.07], [6.452, 6.733, 6.983], [2.39, 9.31, 3.382], [9.718, 3.067, 9.415], [8.967, 8.038, 0.201], [9.144, 8.407, 5.811], [9.86, 7.174, 2.762], [0.135, 0.541, 5.361], [2.087, 6.858, 2.335], [7.584, 5.736, 9.624], [6.137, 5.429, 1.63], [8.879, 0.691, 0.331], [4.316, 7.948, 0.933], [0.437, 1.01, 2.406], [3.559, 4.106, 2.782], [8.753, 9.795, 3.011], [8.59, 2.872, 6.656], [1.375, 3.138, 1.455], [3.685, 2.61, 10.532]], "Hf": [[2.07, 3.249, 7.33], [6.16, 3.416, 4.224], [0.336, 5.938, 10.333], [5.516, 0.248, 2.157], [8.162, 5.697, 4.612]], "O": [[7.108, 10.233, 3.399], [1.536, 10.001, 9.487], [9.22, 4.402, 5.97], [5.542, 1.573, 3.821], [8.684, 9.757, 10.126], [10.587, 2.713, 2.569], [6.435, 5.523, 8.304], [4.12, 3.787, 4.672], [6.94, 2.437, 5.985], [1.936, 6.236, 0.735], [8.457, 9.632, 6.947], [8.222, 2.91, 8.366], [5.103, 10.318, 6.239], [4.297, 10.236, 8.897], [5.451, 9.232, 0.984], [4.71, 1.567, 0.79], [0.196, 3.341, 8.032], [0.249, 3.91, 0.25], [9.258, 5.167, 9.259], [9.612, 0.295, 1.921], [3.728, 10.513, 3.158], [5.037, 7.193, 5.896], [5.953, 8.225, 7.917], [10.292, 7.754, 9.645], [8.041, 3.636, 3.649], [1.411, 2.094, 5.702], [2.811, 5.622, 3.307], [7.484, 7.403, 10.165], [8.164, 6.902, 6.459], [4.87, 6.307, 0.89], [7.149, 4.696, 0.354], [6.427, 5.012, 5.595], [0.805, 7.897, 2.893], [4.798, 3.653, 9.648], [5.31, 4.072, 2.406], [7.245, 5.974, 2.836], [1.468, 1.35, 1.003], [8.956, 8.504, 1.89], [9.501, 9.996, 4.643], [0.858, 10.287, 6.654], [8.921, 7.591, 4.25], [7.09, 0.603, 0.697], [0.053, 7.847, 6.602], [2.955, 3.846, 0.914], [9.618, 6.352, 1.12], [9.476, 1.696, 5.676], [8.734, 2.521, 0.263], [3.18, 8.212, 2.2], [3.606, 7.849, 10.001], [6.056, 1.416, 8.446], [10.241, 1.142, 9.6], [10.02, 5.442, 3.5], [3.635, 4.684, 7.444], [2.942, 8.462, 7.419], [2.44, 2.184, 9.304], [3.81, 2.007, 6.889], [2.289, 2.895, 3.089], [1.198, 0.178, 3.774], [2.517, 8.43, 4.898], [1.395, 4.83, 6.009], [1.506, 5.652, 8.745]], "Y": [[5.571, 3.597, 7.472], [6.443, 9.446, 9.676], [7.289, 0.283, 5.498], [3.545, 5.609, 9.751], [8.999, 4.225, 1.74], [3.334, 1.533, 4.589], [6.603, 2.46, 10.296], [0.174, 3.624, 4.576], [3.398, 5.797, 5.465], [10.142, 9.654, 8.452], [10.395, 5.697, 7.326]]}}, "structure_relaxed_by_dft": {"cubic_cell_side_angstrom": 10.667, "positions_angstrom": {"Al": [[4.699, 0.698, 7.655], [1.291, 0.987, 9.947], [1.574, 8.733, 6.304], [4.639, 8.669, 6.75], [2.97, 9.144, 9.075], [6.436, 6.732, 6.98], [2.396, 9.306, 3.377], [9.705, 3.092, 9.412], [8.97, 8.039, 0.2], [9.139, 8.418, 5.809], [9.877, 7.175, 2.763], [0.141, 0.55, 5.371], [2.104, 6.852, 2.337], [7.582, 5.733, 9.625], [6.132, 5.421, 1.627], [8.886, 0.695, 0.34], [4.329, 7.946, 0.931], [0.444, 1.013, 2.415], [3.561, 4.088, 2.77], [8.764, 9.791, 3.018], [8.591, 2.878, 6.656], [1.376, 3.135, 1.452], [3.682, 2.601, 10.529]], "Hf": [[2.068, 3.255, 7.333], [6.158, 3.415, 4.229], [0.343, 5.938, 10.338], [5.526, 0.242, 2.156], [8.153, 5.711, 4.614]], "O": [[7.112, 10.212, 3.401], [1.523, 9.992, 9.498], [9.21, 4.41, 5.969], [5.561, 1.559, 3.831], [8.686, 9.759, 10.14], [10.587, 2.718, 2.569], [6.419, 5.535, 8.314], [4.12, 3.77, 4.663], [6.943, 2.445, 5.983], [1.945, 6.235, 0.738], [8.445, 9.638, 6.95], [8.2, 2.938, 8.361], [5.07, 10.324, 6.23], [4.278, 10.254, 8.909], [5.455, 9.239, 0.97], [4.713, 1.567, 0.792], [0.18, 3.336, 8.021], [0.252, 3.908, 0.246], [9.259, 5.153, 9.267], [9.615, 0.302, 1.934], [3.723, 10.517, 3.137], [5.032, 7.19, 5.88], [5.93, 8.233, 7.9], [10.284, 7.742, 9.632], [8.039, 3.645, 3.645], [1.41, 2.089, 5.711], [2.812, 5.604, 3.304], [7.49, 7.404, 10.155], [8.143, 6.92, 6.447], [4.87, 6.3, 0.884], [7.15, 4.697, 0.356], [6.421, 5.013, 5.609], [0.826, 7.907, 2.889], [4.794, 3.639, 9.639], [5.312, 4.06, 2.399], [7.227, 5.973, 2.844], [1.462, 1.345, 1.001], [8.979, 8.506, 1.889], [9.508, 9.996, 4.65], [0.856, 10.289, 6.666], [8.932, 7.596, 4.246], [7.102, 0.616, 0.718], [0.048, 7.848, 6.594], [2.957, 3.838, 0.911], [9.621, 6.349, 1.124], [9.479, 1.709, 5.672], [8.732, 2.526, 0.259], [3.208, 8.197, 2.214], [3.607, 7.852, 10.002], [6.081, 1.382, 8.441], [10.232, 1.146, 9.604], [10.018, 5.45, 3.501], [3.642, 4.689, 7.44], [2.934, 8.459, 7.426], [2.424, 2.191, 9.304], [3.812, 2.017, 6.904], [2.296, 2.877, 3.079], [1.202, 0.186, 3.788], [2.533, 8.455, 4.907], [1.399, 4.826, 6.014], [1.508, 5.628, 8.74]], "Y": [[5.586, 3.596, 7.476], [6.442, 9.452, 9.653], [7.276, 0.288, 5.489], [3.558, 5.607, 9.732], [8.996, 4.22, 1.743], [3.342, 1.523, 4.592], [6.602, 2.456, 10.296], [0.171, 3.629, 4.582], [3.406, 5.776, 5.458], [10.131, 9.653, 8.454], [10.403, 5.699, 7.329]]}}, "run_times": ["melt and quench on the learned potential PET-MAD-S 1.6 (with VASP's single points, to correct its pressure), 6 runs (100 atoms): 3,702 to 6,411 s each on 4 vCPUs (AMD EPYC, Intel Xeon).", "r²SCAN+rVV10 relaxation in VASP, 6 runs (100 atoms): 254 to 490 s each on 16 vCPUs (AMD EPYC, Intel Xeon).", "r²SCAN response to a field in VASP, 4 runs (100 atoms): 746 to 1,365 s each on 16 vCPUs (AMD EPYC, Intel Xeon).", "r²SCAN+rVV10 force constants in VASP, 4 runs (100 atoms): 545 to 1,267 s each on 16 vCPUs (AMD EPYC).", "r²SCAN+rVV10 elastic constants in VASP, 6 runs (100 atoms): 664 to 1,233 s each on 16 vCPUs (AMD EPYC, Intel Xeon).", "HSE06 levels in VASP, 4 runs (100 atoms): 132 to 318 s each on 16 vCPUs (AMD EPYC, Intel Xeon).", "r²SCAN optical spectrum in VASP, 4 runs (100 atoms): 378 to 874 s each on 16 vCPUs (AMD EPYC, Intel Xeon)."]}